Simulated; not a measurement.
{"formula": "Mn3V2O8", "space_group": "Cmce", "property": "dielectric response", "method": {"name": "r²SCAN+U (U = 1.7 eV on Mn and 1 eV on V) finite displacements for the vibrations and the Born charges, by forces and Berry phases, and HSE06 perturbation theory for the electronic permittivity, at 0 K, in its magnetic order", "program": "dft", "known_error": "In our tests of this method on magnetic insulators in which HSE06 gave a value, most of them with a U, the electronic permittivity was typically 5% from the measured one (12 crystals, whose mean errors reached 10%), and the static one typically 7% (15, many measured at room temperature, whose mean errors reached 21%)."}, "notes": ["Perturbation theory here doesn't take r²SCAN with spin, so the electronic permittivity is HSE06's, on the same structure.", "The indices and the reflectance, at normal incidence, hold well below the gap and above the vibrations, and the polarisability is by Clausius and Mossotti's relation. A single permittivity is a mean over directions, and the single index and the reflectance follow from the mean electronic permittivity. The principal indices are listed lowest first, and the birefringence is their spread.", "Tensors have x along a and y in the plane of a and b, and a Born tensor is that of the atom at its site's listed position, with a row for each direction of the field. An element's sites are numbered in the structure's order.", "The listed frequencies are harmonic, at Γ and transverse, with each degenerate set given once. Stability away from Γ wasn't calculated.", "The remaining notes are on the crystal's structure and ground state.", "A non-collinear magnetic order, of which none was calculated, may be lower.", "In our tests on oxides of divalent Mn or Ni, the gap in r²SCAN with a U was mostly too narrow, by up to 1.8 eV.", "r²SCAN+U can choose the wrong magnetic order, or give one to a crystal that really has none."], "caution": "The crystal's structure or ground state is in some doubt; see the notes after the results.", "values": {"static_permittivity": 12.0, "electronic_permittivity": 4.64, "ionic_permittivity": 7.4, "refractive_index": 2.15, "principal_refractive_indices": [2.128, 2.159, 2.171], "birefringence": 0.043, "reflectance_below_the_gap": 0.134, "electronic_polarisability_Å3_per_formula_unit": 20.2, "static_permittivity_tensor": [[12.6, 0, 0], [0, 12.1, 0], [0, 0, 11.4]], "electronic_permittivity_tensor": [[4.53, 0, 0], [0, 4.71, 0], [0, 0, 4.66]], "born_charges_e": [{"site": "Mn1", "mean": 2.83, "tensor": [[3.5, 0, 0], [0, 2.1, -0.35], [0, -0.64, 2.9]]}, {"site": "Mn2", "mean": 2.66, "tensor": [[2.37, 0, -0.6], [0, 2.98, 0], [-0.04, 0, 2.64]]}, {"site": "V", "mean": 3.84, "tensor": [[3.61, 0, 0], [0, 4.01, 0.2], [0, -0.27, 3.88]]}, {"site": "O1", "mean": -2.23, "tensor": [[-1.29, 0, 0], [0, -2.86, 1.3], [0, 1.51, -2.53]]}, {"site": "O2", "mean": -1.96, "tensor": [[-1.23, 0, 0], [0, -3.27, -1.2], [0, -1.18, -1.39]]}, {"site": "O3", "mean": -1.86, "tensor": [[-2.61, 0.21, 1.27], [0.26, -0.95, -0.03], [1.21, -0.09, -2.03]]}], "infrared_active_frequencies_cm-1": [110, 112, 133, 162, 171, 174, 191, 198, 199, 226, 250, 269, 276, 283, 298, 302, 314, 319, 333, 349, 392, 407, 409, 428, 659, 668, 783, 784, 807, 812, 860], "permittivity_that_each_adds": [0.0, 0.02, 0.02, 0.0, 0.53, 0.13, 0.25, 1.4, 0.39, 0.99, 1.06, 0.01, 0.01, 0.19, 0.13, 0.04, 0.09, 0.01, 0.24, 0.08, 0.01, 0.09, 0.01, 0.0, 0.41, 0.5, 0.42, 0.13, 0.11, 0.08, 0.04], "other_optical_frequencies_cm-1": [108, 110, 121, 123, 127, 139, 142, 162, 163, 179, 193, 209, 210, 234, 237, 239, 250, 257, 280, 284, 285, 302, 307, 321, 333, 348, 378, 384, 388, 398, 412, 431, 432, 438, 455, 658, 696, 767, 787, 787, 801, 809, 815, 827], "highest_polar_longitudinal_frequency_cm-1": 902}, "structure": {"cell": {"a": 6.223, "b": 11.736, "c": 8.473}, "sites": [["Mn", "4a", 0, 0, 0], ["Mn", "8e", 0.25, 0.1365, 0.25], ["V", "8f", 0, 0.121, 0.6188], ["O", "8f", 0, 0.0018, 0.7499], ["O", "8f", 0, 0.2466, 0.7235], ["O", "16g", 0.2239, 0.1173, 0.5027]], "relaxed_in": "r²SCAN+U (U = 1.7 eV on Mn and 1 eV on V)", "starting_structure": "a measured one from the Crystallography Open Database"}, "ground_state": {"method": "r²SCAN+U", "program": "dft", "energy_above_hull_meV_per_atom": 0, "magnetic_order": "ferrimagnetic", "kind_of_order_is_decided_in_this_method": false}, "notes_on_the_results": {"notes": ["Of the 7.40 that the ions add to the mean permittivity, 1.40 comes from the vibration at 198 cm⁻¹ (kinetic energy 79% Mn and 20% O), 1.06 from that at 250 cm⁻¹ (60% Mn and 36% O) and 0.99 from that at 226 cm⁻¹ (69% Mn, 19% O and 11% V). The lowest vibration that adds 0.1 or more is at 171 cm⁻¹ (62% Mn, 21% O and 16% V), and adds 0.53. The polar vibrations' mean frequency, weighted by what each adds and taken over inverse squares, is 244 cm⁻¹.", "The lowest optical vibration's kinetic energy is 52% Mn, 25% O and 23% V, and the highest one's 72% O and 27% V.", "The structure's symmetry forbids piezoelectricity.", "For comparison, the crystal was relaxed again and calculated wholly in PBEsol, with a U of 3.9 eV on Mn and 2.4 eV on V. Its volume there is 0.4% larger. That gives a mean electronic permittivity of 5.15 and a static one of 13.1, with the lowest vibration at 103 cm⁻¹. That relaxation, and any run in PBEsol with phonons or Berry phases, count in this record's times, but not in its values.", "The remaining notes are on the crystal's structure and ground state.", "The magnetic order is undecided, since the lowest states are too close to rank with confidence.", "The gap depends on the order: in r²SCAN+U and on the same k-points, another state, with opposed spins and no net moment, has a gap that is 0.27 eV wider."]}, "run_times": {"this_property": ["r²SCAN+U finite-difference Γ-point phonons with their ground state (26 atoms, 72 k-points, spin-polarised): 13 min on 16 vCPUs (AMD EPYC).", "r²SCAN+U single point with Berry-phase polarisation, 24 runs (26 atoms, 100 k-points, spin-polarised): 90 s to 4.4 min each on 16 vCPUs, summing to 66 min.", "HSE06 single point (26 atoms, 3×3×3 k-mesh, spin-polarised): 56 s on 16 vCPUs (Intel Xeon).", "HSE06 DFPT permittivity and Born charges with their ground state (26 atoms, 3×3×3 k-mesh, spin-polarised): 12 min on 32 vCPUs (AMD EPYC).", "PBEsol+U single point (26 atoms, 36 k-points, spin-polarised): 18 s on 4 vCPUs (AMD EPYC).", "PBEsol+U single point (26 atoms, 144 k-points, spin-polarised): 15 s on 16 vCPUs (AMD EPYC).", "PBEsol+U relaxation (26 atoms, 36 k-points, spin-polarised, 5 steps): 13 s on 16 vCPUs (AMD EPYC).", "PBEsol+U single point with band energies, 3 runs (26 atoms, 144 k-points, spin-polarised): from 15 s (bands at 10 k-points) to 23 s (bands at 58 k-points) on 16 vCPUs (AMD EPYC), summing to 55 s.", "PBEsol+U DFPT Γ-point phonons, permittivity and Born charges with their ground state (26 atoms, 72 k-points, 288-point k-mesh for the field's response in a reduced basis, spin-polarised): 41 min on 16 vCPUs (AMD EPYC).", "Together these used 39 vCPU-hours."]}}